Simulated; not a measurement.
{"formula": "HfZrPdCu", "space_group": "Amm2", "property": "magnetic moments under pressure", "method": {"name": "r²SCAN, from cells of slightly less and more volume with the shape and atoms relaxed, at 0 K", "program": "dft", "known_error": "In our tests of r²SCAN on three strongly magnetic metals, the net moment's fall with pressure was within 12% of the measured one in two of them, but three times too small in YFe₂, and in 29 crystals whose d ln m/d ln V was 1 or more, another meta-GGA found no magnetic order in half, and typically differed by a factor of two in the rest."}, "notes": ["The values leave out spin–orbit coupling."], "caution": "Some of these results are doubtful; see the notes after them.", "values": {"log_moment_slope_with_log_volume": null, "hydrostatic_bulk_modulus_GPa": 141}, "structure": {"cell": {"a": 4.252, "b": 3.309, "c": 10.257}, "sites": [["Hf", "2a", 0, 0, 0], ["Zr", "2b", 0.5, 0, 0.2902], ["Pd", "2b", 0.5, 0, 0.5652], ["Cu", "2a", 0, 0, 0.7271]], "relaxed_in": "r²SCAN", "starting_structure": "a calculated one from the Alexandria database"}, "ground_state": {"method": "r²SCAN", "program": "dft", "energy_above_hull_meV_per_atom": 45, "magnetic_order": "antiferromagnetic", "kind_of_order_is_decided_in_this_method": false}, "notes_on_the_results": {"notes": ["With 2% less and more volume (steps of 0.02 in ln V), and the shape and atoms relaxed, in the same magnetic order, the pressure changes by +2.93 and −2.71 GPa, which is a bulk modulus of 141 GPa. Each 1% of volume changes a by 0.23%, b by 0.50% and c by 0.28%.", "The integral of the spin density's size, which is 0.15 μB per atom, changes by −1.88% when squeezed and by +0.48% when stretched. Those make no single slope, as where the spin state changes. The squeezed side alone gives a d ln m/d ln V of 0.94 and the stretched side 0.24, and neither counts as a result.", "Its elastic constants didn't settle whether the structure is mechanically stable, and these results are for it with its symmetry kept.", "The remaining notes are on the crystal's structure and ground state.", "The magnetic order is undecided, since the lowest states are too close to rank with confidence. DFT often gives a metal weak moments that the real one lacks, so this one's may not be real."]}, "run_times": {"this_property": ["r²SCAN relaxation in a fixed cell, 6 runs (8 atoms, 648 k-points, spin-polarised): from 48 s (1 step) to 92 s (4 steps) on 16 vCPUs (Intel Xeon), summing to 7.0 min."]}}